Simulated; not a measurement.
{"molecule": "V(NEtMe)2", "what": "How bis(ethylmethylamido)vanadium ionises, takes up an electron and breaks into ions, in the gas", "formula": "C6H16N2V", "ligands": {"NEtMe": "ethylmethylamido"}, "about": "Each species is calculated as one molecule in vacuum, in its lowest form found. Molecules are chosen to fill series, and some have never been made.", "note": "V(NEtMe)2 has 2 further V–C contacts at a bonding distance (2.55 Å).", "series": ["The ions of M(NEtMe)2, in the gas", "The ions of VX2, in the gas", "The ions of V(NEtMe)ₙ, in the gas", "Ions by the loss of NEtMe from M(NEtMe)2, in the gas", "Ions by the loss of X from VX2, in the gas", "Ions by the loss of NEtMe from V(NEtMe)ₙ, in the gas"], "method": {"program": "PySCF 2.15.1, with density fitting. Our own code converges most of its orbitals, by direct minimisation, moves the atoms, and does some of its sums in a faster order.", "structures": "Relaxed in ωB97X-D3(BJ) and def2-TZVP (def2-SVP on C and H past 12 atoms), with core potentials beyond Kr, and with diffuse s and p functions for an anion. Differences of its forces gave the harmonic vibrations. Hirshfeld's charges and spins rest on spherical, spin-restricted Hartree–Fock atoms in their ground configurations, with fractional fillings.", "search": "A neutral's shapes, conformers and spins were searched with the learned potential OrbMol-v2, and then with DFT. Each ion was relaxed in its likely spins, first in def2-SVP, from the neutral's structure, from forms that the potential proposed and, with up to 8 atoms, from stretched and bent ones. It's the lowest form that any start reached, even if its bonds changed. Other isomers weren't searched for, and may lie lower.", "energies": "Differences of single points on those structures, with all electrons and scalar relativity (X2C), in x2c-TZVPPall with diffuse s, p and d functions (on H, x2c-TZVPall with a diffuse s). Each electronic state is the lowest found in ωB97X-D3(BJ), and the other methods start from it. Open shells are unrestricted, and so is a singlet where that was found to lower it. The main method is ωB97M-V, whose VV10 term is added after convergence, and B2GP-PLYP is a double hybrid. Each species has the spin that is lowest in ωB97M-V, unless all three other functionals put another lower. PBE0, and r²SCAN more so, tend to spread a hole or an extra electron too widely, which makes such ions too stable. An anion counts only if it holds its electron, in ωB97M-V and at its own structure, since the energy of one that doesn't depends on the basis.", "shared_terms": "Every method's value includes the same spin–orbit shift, from two-component X2C with Boettger's screening, in a split-valence basis, with 30% exact and 70% non-collinear Slater exchange, whose spin part is scaled where a transition metal's spin would otherwise change. In tests that scaling itself lowered a state by up to 0.14 eV (2% of an ionisation energy), and which states had it isn't recorded. The shift can also miss much of a degenerate level's lowering, which matters most in small radicals of heavy metals. Adiabatic values and thresholds are for 0 K, with the same unscaled zero-point energies. Vertical ones have none. An affinity is positive where the anion lies below the neutral.", "neutrals_whose_search_was_refined_in_PBE0-D3(BJ)_in_dft": ["NEtMe"]}, "checks_against_measurements": ["On 24 measured vertical ionisation energies of transition metals' compounds (d⁰ and d¹⁰ halides and oxides, metallocenes and two carbonyls), ωB97M-V is off by a mean of 0.22 eV (2.3%), which passes the limit of 5% that was set beforehand, as do its trends. It had no case like this one, so this counts as unchecked.", "On 23 measured adiabatic ionisation energies of transition metals' compounds (small oxides, carbonyls, Cp compounds and three monofluorides), ωB97M-V is off by a mean of 0.22 eV (2.9%), which passes the limit of 5% that was set beforehand, as do its trends. It had no case like this one, so this counts as unchecked.", "On 36 measured adiabatic electron affinities of transition metals' compounds (mostly oxides and carbonyls, with only two halides), ωB97M-V is off by a mean of 0.20 eV (9.8%), which passes the limit of 12% that was set beforehand, as do its trends. It had no case like this one, so this counts as unchecked.", "On 14 measured vertical detachment energies (two thirds of them of metal halides' closed-shell anions), ωB97M-V is off by a mean of 0.13 eV (2.7%), but that is too few to judge. It gave no value for 1 more. Its mean signed error is -2.0%, and its largest is 0.22 eV. Its differences between related molecules are 17% off, and 5 of the 5 that are clearly not zero have the right sign. The other methods' mean errors are PBE0-D3(BJ) 11.1% on 14, r²SCAN-D4 15.0% on 14, B2GP-PLYP-D3(BJ) 5.4% on 14, CCSD(T) 1.2% on 14.", "On 16 measured thresholds of dissociative ionisation (of halomethanes, three hydrides and three carbonyls), ωB97M-V is off by a mean of 0.25 eV (2.1%), which passes the limit of 3% that was set beforehand, as do its trends. It had no case like this one, so this counts as unchecked.", "Vertical affinities and the other thresholds have no check of their own."], "check_of_the_search": "120 of these molecules, of up to 25 atoms, were drawn at random and calculated again from other starts, with twice the search. Of 63 main-group ones, 59 kept their ionisation energies and adiabatic affinity within 0.05 eV (about 0.5% of an ionisation energy), and in 1 a value changed by over 0.2 eV or only one search found the ion. Of 57 with a transition metal, 54 kept their ionisation energies and adiabatic affinity within 0.05 eV (about 0.5% of an ionisation energy), and in none a value changed by over 0.2 eV or only one search found the ion.", "check_in_a_second_code": "Psi4 1.11 repeated ωB97M-V's single points for 56 small molecules drawn at random, from its own first guess and with no search for the electronic state. Of 99 adiabatic ionisation energies and affinities, 88 agree within 0.02 eV (about 0.2% of an ionisation energy, or 1% of an affinity), and 9 differ by over 0.1 eV. In 8 of those Psi4's total energies are the higher, as they would be if it stopped in a higher state. The median difference is 0.3 meV. ", "doubts": ["Some of these results are doubtful; see the notes after them."], "ionisation": {"vertical_ionisation_energy": {"eV": {"ωB97M-V": 6.47, "PBE0-D3(BJ)": 6.34, "r²SCAN-D4": 6.2, "B2GP-PLYP-D3(BJ)": 6.36}, "agreement": "They agree on its sign, and span 0.27 eV (4% of ωB97M-V's).", "of_which_eV": {"spin–orbit": 0.0}}, "adiabatic_ionisation_energy": {"eV": {"ωB97M-V": 5.78, "PBE0-D3(BJ)": 5.63, "r²SCAN-D4": 5.46, "B2GP-PLYP-D3(BJ)": 5.53}, "agreement": "They agree on its sign, and span 0.32 eV (6% of ωB97M-V's).", "of_which_eV": {"zero-point": 0.08, "spin–orbit": 0.0}}, "the_ion's_relaxation_from_the_neutral's_structure_in_ωB97M-V_eV": -0.78, "the_orbital_that_is_emptied_in_ωB97M-V": {"percent_on": {"V 3d": 96}, "rms_radius_Å": 1.0, "without_that_electron_it_is_a": "triplet"}}, "attachment": {"adiabatic_electron_affinity": {"eV": {"ωB97M-V": 0.22, "PBE0-D3(BJ)": 0.38, "r²SCAN-D4": 0.42, "B2GP-PLYP-D3(BJ)": 0.23}, "agreement": "They agree on its sign, and span 0.20 eV (91% of ωB97M-V's).", "of_which_eV": {"zero-point": 0.06, "spin–orbit": 0.0}}, "anion's_vertical_detachment_energy": {"eV": {"ωB97M-V": 0.56, "PBE0-D3(BJ)": 0.65, "r²SCAN-D4": 0.59, "B2GP-PLYP-D3(BJ)": 0.54}, "agreement": "They agree on its sign, and span 0.11 eV (20% of ωB97M-V's).", "of_which_eV": {"spin–orbit": 0.0}}, "the_extra_electron's_orbital_in_the_relaxed_anion_in_ωB97M-V": {"percent_on": {"V 3d": 73, "V 4s": 10, "N 2p": 5, "beyond the free atoms' filled and partly filled shells": 9}, "rms_radius_Å": 1.6, "without_that_electron_it_is_a": "quartet"}, "notes": ["At the neutral's structure, V(NEtMe)2⁻ isn't bound in these calculations, so no vertical affinity is given."]}, "breaking": {"a_threshold_is": "The least energy that an electron has to bring, for two parts at rest in their lowest forms. An ion can appear later than that, since no barrier or rate of breaking is calculated, and attachment happens only at the molecule's resonances, which aren't calculated either. A negative threshold means that the step gives out energy. To break a bond into neutrals or an ion pair, an electron usually has to excite the molecule first, which can take several eV more than the energy given. Only the breaks that are listed were calculated, and another, such as one within a ligand or the loss of H2 or HX, may need less.", "breaks": [{"parts": [{"species": "V(NEtMe)", "name": "(ethylmethylamido)vanadium", "spins": {"V(NEtMe)": "quintet", "V(NEtMe)⁺": "quartet", "V(NEtMe)⁻": "quartet"}, "in_ωB97M-V_eV": {"adiabatic ionisation energy, to V(NEtMe)⁺ (rearranged)": 5.76, "adiabatic electron affinity": 0.66}, "notes": ["V(NEtMe)⁺ has 1 new V–C contact at a bonding distance (2.46 Å).", "In the search's def2-SVP, the lowest form with the neutral's bonds is a sextet 1.6 eV higher, which may not be a minimum."]}, {"species": "NEtMe", "name": "ethylmethylaminyl radical", "spins": {"NEtMe": "doublet", "NEtMe⁺": "singlet", "NEtMe⁻": "singlet"}, "in_ωB97M-V_eV": {"adiabatic ionisation energy, to NEtMe⁺ (rearranged)": 5.19, "adiabatic electron affinity": 0.57}, "notes": ["NEtMe⁺ has 1 stretched or broken C–H bond (1.97 Å) and 1 new N–H contact at a bonding distance (1.02 Å).", "In the search's def2-SVP, the lowest form with the neutral's bonds is a triplet 3.6 eV higher, which may not be a minimum."]}], "thresholds": [{"bond dissociation energy at 0 K": "V(NEtMe)2 → V(NEtMe) + NEtMe", "eV": {"ωB97M-V": 3.29, "PBE0-D3(BJ)": 3.07, "r²SCAN-D4": 3.01, "B2GP-PLYP-D3(BJ)": 3.33}, "agreement": "They agree on its sign, and span 0.32 eV (10% of ωB97M-V's).", "of_which_eV": {"zero-point": -0.07, "spin–orbit": 0.0}}, {"dissociative ionisation": "e⁻ + V(NEtMe)2 → V(NEtMe)⁺ (rearranged) + NEtMe + 2 e⁻", "eV": {"ωB97M-V": 9.05, "PBE0-D3(BJ)": 8.94, "r²SCAN-D4": 8.9, "B2GP-PLYP-D3(BJ)": 9.07}, "agreement": "They agree on its sign, and span 0.17 eV (2% of ωB97M-V's).", "of_which_eV": {"zero-point": -0.07, "spin–orbit": 0.0}, "dissociation_energy_of_V(NEtMe)2⁺_into_these_in_ωB97M-V_eV": 3.28}, {"dissociative ionisation": "e⁻ + V(NEtMe)2 → V(NEtMe) + NEtMe⁺ (rearranged) + 2 e⁻", "eV": {"ωB97M-V": 8.48, "PBE0-D3(BJ)": 8.35, "r²SCAN-D4": 8.38, "B2GP-PLYP-D3(BJ)": 8.5}, "agreement": "They agree on its sign, and span 0.15 eV (2% of ωB97M-V's).", "of_which_eV": {"zero-point": 0.06, "spin–orbit": 0.0}, "dissociation_energy_of_V(NEtMe)2⁺_into_these_in_ωB97M-V_eV": 2.7}, {"dissociative attachment": "e⁻ + V(NEtMe)2 → V(NEtMe)⁻ + NEtMe", "eV": {"ωB97M-V": 2.63, "PBE0-D3(BJ)": 2.65, "r²SCAN-D4": 2.66, "B2GP-PLYP-D3(BJ)": 2.76}, "agreement": "They agree on its sign, and span 0.13 eV (5% of ωB97M-V's).", "of_which_eV": {"zero-point": -0.1, "spin–orbit": 0.0}, "dissociation_energy_of_V(NEtMe)2⁻_into_these_in_ωB97M-V_eV": 2.85}, {"dissociative attachment": "e⁻ + V(NEtMe)2 → V(NEtMe) + NEtMe⁻", "eV": {"ωB97M-V": 2.72, "PBE0-D3(BJ)": 2.58, "r²SCAN-D4": 2.51, "B2GP-PLYP-D3(BJ)": 2.76}, "agreement": "They agree on its sign, and span 0.25 eV (9% of ωB97M-V's).", "of_which_eV": {"zero-point": -0.15, "spin–orbit": 0.0}, "dissociation_energy_of_V(NEtMe)2⁻_into_these_in_ωB97M-V_eV": 2.95}, {"ion pair": "e⁻ + V(NEtMe)2 → V(NEtMe)⁻ + NEtMe⁺ (rearranged) + e⁻", "eV": {"ωB97M-V": 7.82, "PBE0-D3(BJ)": 7.92, "r²SCAN-D4": 8.02, "B2GP-PLYP-D3(BJ)": 7.93}, "agreement": "They agree on its sign, and span 0.20 eV (3% of ωB97M-V's).", "of_which_eV": {"zero-point": 0.03, "spin–orbit": 0.0}}]}], "notes": ["In ωB97M-V the lowest dissociative ionisation here is e⁻ + V(NEtMe)2 → V(NEtMe) + NEtMe⁺ (rearranged) + 2 e⁻, at 8.48 eV. It's the lowest in the other methods too.", "In ωB97M-V the lowest dissociative attachment here is e⁻ + V(NEtMe)2 → V(NEtMe)⁻ + NEtMe, at 2.63 eV. Another is lower in PBE0-D3(BJ) and r²SCAN-D4."]}, "structures": [{"species": "V(NEtMe)2", "spin": "quartet", "⟨S²⟩_in_ωB97M-V": 3.77, "spins_relaxed": ["doublet", "quartet"], "starts_relaxed": {"by the learned potential": 38, "by DFT": 5}, "in_ωB97X-D3(BJ)": {"parts": [{"part": "V", "count": 1, "Hirshfeld_charge_e": 0.26, "Hirshfeld_spin": 2.83}, {"part": "NEtMe", "count": 2, "distances_Å": {"V–N": 1.942}, "Hirshfeld_charge_e": -0.13, "Hirshfeld_spin": 0.09}], "angles_degrees": {"N–V–N": [175]}, "zero_point_energy_eV": 5.968, "atoms_Å": "V 0.000 0.000 0.000; C 1.643 0.831 1.769; C 0.486 1.797 2.037; N -0.577 1.490 1.103; C -1.741 2.324 1.265; H 2.018 0.940 0.729; H 1.329 -0.220 1.941; H 2.515 0.995 2.417; H 0.848 2.842 1.928; H 0.158 1.692 3.093; H -2.191 2.231 2.276; H -1.514 3.400 1.113; H -2.517 2.045 0.532; C -1.681 -0.882 -1.710; C -0.571 -1.918 -1.900; N 0.513 -1.583 -1.000; C 1.620 -2.503 -1.069; H -1.312 0.141 -1.938; H -2.549 -1.038 -2.365; H -2.075 -0.909 -0.672; H -0.979 -2.933 -1.703; H -0.246 -1.916 -2.963; H 2.413 -2.202 -0.364; H 1.324 -3.542 -0.812; H 2.075 -2.541 -2.081"}}, {"species": "V(NEtMe)2⁺", "spin": "triplet", "⟨S²⟩_in_ωB97M-V": 2.05, "spins_relaxed": ["singlet", "triplet", "quintet"], "electronic_energies_of_other_low_spins_over_this_one_eV": {"singlet": {"ωB97M-V": 0.44, "PBE0-D3(BJ)": 0.46, "r²SCAN-D4": 0.43, "B2GP-PLYP-D3(BJ)": 0.45, "note": "This is a mixture of spins (⟨S²⟩ is 0.97 in ωB97M-V), so the pure singlet's gap may differ much. It's probably about twice as large."}}, "starts_relaxed": {"by the learned potential": 60, "by DFT": 6}, "in_ωB97X-D3(BJ)": {"parts": [{"part": "V", "count": 1, "Hirshfeld_charge_e": 0.53, "Hirshfeld_spin": 2.0}, {"part": "NEtMe", "count": 2, "distances_Å": {"V–N": 1.818}, "Hirshfeld_charge_e": 0.24, "Hirshfeld_spin": 0.0}], "angles_degrees": {"N–V–N": [115]}, "zero_point_energy_eV": 6.048, "atoms_Å": "V 0.000 0.000 0.000; C 1.499 0.520 1.867; C 0.182 0.252 2.606; N -0.860 0.090 1.599; C -2.169 -0.294 2.088; H 1.495 1.496 1.340; H 1.778 -0.306 1.163; H 2.363 0.551 2.544; H -0.042 1.100 3.276; H 0.274 -0.653 3.232; H -2.121 -1.233 2.666; H -2.587 0.492 2.741; H -2.862 -0.439 1.246; C -1.380 -0.262 -2.006; C -0.867 -1.694 -1.806; N 0.117 -1.660 -0.732; C 0.639 -2.942 -0.300; H -0.595 0.415 -2.400; H -2.209 -0.208 -2.724; H -1.841 0.168 -1.079; H -1.706 -2.367 -1.555; H -0.417 -2.058 -2.746; H 1.329 -2.806 0.546; H -0.174 -3.618 0.019; H 1.194 -3.432 -1.118"}}, {"species": "V(NEtMe)2⁻", "spin": "quintet", "⟨S²⟩_in_ωB97M-V": 6.01, "spins_relaxed": ["singlet", "triplet", "quintet"], "electronic_energies_of_other_low_spins_over_this_one_eV": {"triplet": {"ωB97M-V": 0.15, "PBE0-D3(BJ)": 0.45, "r²SCAN-D4": 0.42, "B2GP-PLYP-D3(BJ)": 0.4, "note": "This is a mixture of spins (⟨S²⟩ is 2.29 in ωB97M-V), so the pure triplet's gap may differ much."}}, "starts_relaxed": {"by the learned potential": 36, "by DFT": 5}, "in_ωB97X-D3(BJ)": {"parts": [{"part": "V", "count": 1, "Hirshfeld_charge_e": -0.12, "Hirshfeld_spin": 3.69}, {"part": "NEtMe", "count": 2, "distances_Å": {"V–N": 1.986}, "Hirshfeld_charge_e": -0.44, "Hirshfeld_spin": 0.15}], "angles_degrees": {"N–V–N": [128]}, "zero_point_energy_eV": 5.911, "atoms_Å": "V 0.000 0.000 0.000; C 1.162 -0.093 2.980; C -0.102 0.763 2.971; N -0.647 0.900 1.647; C -1.877 1.645 1.665; H 1.934 0.353 2.331; H 0.946 -1.102 2.592; H 1.578 -0.191 3.999; H 0.133 1.758 3.424; H -0.846 0.302 3.668; H -2.670 1.166 2.293; H -1.756 2.681 2.064; H -2.286 1.741 0.643; C -2.500 -1.874 -0.682; C -1.233 -2.726 -0.678; N -0.057 -1.936 -0.436; C 1.118 -2.763 -0.357; H -2.438 -1.097 -1.462; H -3.400 -2.487 -0.870; H -2.623 -1.362 0.287; H -1.348 -3.527 0.095; H -1.166 -3.277 -1.649; H 2.014 -2.144 -0.168; H 1.064 -3.522 0.462; H 1.313 -3.337 -1.295"}}], "notes_on_the_results": {"doubts": ["In the reference determinant of B2GP-PLYP-D3(BJ), V(NEtMe)2⁺ at the neutral's structure is a mixture of spins (⟨S²⟩ is 2.41, against 2.00 for a pure triplet), which makes B2GP-PLYP-D3(BJ) less sure."]}, "run_times": ["search over shapes, conformers and spins, with the learned potential OrbMol-v2, 2 runs (13 to 25 atoms): 29 to 135 s each on 4 vCPUs (AMD EPYC).", "ωB97X-D3(BJ) relaxations of a neutral species, with its vibrations, and its single points in four functionals and with spin–orbit coupling, and its ions at that structure, its Hartree–Fock orbitals and its dipole in small fields, in PySCF (25 atoms): 5,364 s on 8 vCPUs (AMD EPYC).", "search over the ions' shapes, conformers and spins, with the learned potential OrbMol-v2, 3 runs (12 to 25 atoms): 44 to 438 s each on 4 vCPUs (AMD EPYC).", "ωB97X-D3(BJ) relaxations of a cation, with its vibrations, and its single points in four functionals and with spin–orbit coupling, in PySCF (25 atoms): 3,051 s on 8 vCPUs (AMD EPYC).", "ωB97X-D3(BJ) relaxations of an anion, with its vibrations, and its single points in four functionals and with spin–orbit coupling, in PySCF (25 atoms): 5,614 s on 8 vCPUs (AMD EPYC).", "ωB97X-D3(BJ) relaxations of a neutral species, with its vibrations, and its single points in four functionals and with spin–orbit coupling, and its ions at that structure, its Hartree–Fock orbitals and its dipole in small fields, in PySCF, 2 runs (12 to 13 atoms): 809 to 1,848 s each on 4 vCPUs (AMD EPYC).", "ωB97X-D3(BJ) relaxations of a cation, with its vibrations, and its single points in four functionals and with spin–orbit coupling, in PySCF, 2 runs (12 to 13 atoms): 528 to 600 s each on 4 vCPUs (AMD EPYC).", "ωB97X-D3(BJ) relaxations of an anion, with its vibrations, and its single points in four functionals and with spin–orbit coupling, in PySCF, 2 runs (12 to 13 atoms): 595 to 977 s each on 4 vCPUs (AMD EPYC)."]}